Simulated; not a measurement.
{"formula": "C14H26CdN2O14S2", "space_group": "P-1", "property": "electric field gradients and quadrupole couplings", "method": {"name": "r²SCAN+rVV10", "program": "dft", "known_error": "In our tests on 74 crystals, 83 quadrupole couplings of various elements lay typically 10% from the measured ones, and within 25% four times in five, though small ones can be far off."}, "notes": ["The gradients are for atoms at rest. Vzz is the tensor's principal value of largest size. A coupling is the size of eQVzz/h, for the isotope's tabulated quadrupole moment Q (Stone, IAEA, INDC(NDS)-0833, 2021). A site's number counts its element's sites in the structure's order.", "Our tests had no ²H, and no ¹⁴N in a molecule. Where water or a CH₃, NH₃ or NH₄ group turns, a measured coupling is an average, and can be far smaller.", "The remaining notes are on the crystal's structure and ground state.", "In a crystal of molecules, the gap in r²SCAN+rVV10 was typically 35 to 45% narrower than by G₀W₀ in our tests."], "caution": "Some of these results are doubtful; see the notes after them.", "values": {"sites": {"N": {"Vzz_1e21_V_per_m2": -9.18, "asymmetry": 0.28, "Vzz_axis": "at 39° to its shortest bond (to C)", "isotope": "14N", "quadrupole_coupling_size_MHz": 4.54, "highest_NQR_line_MHz": 3.72}, "H1": {"Vzz_1e21_V_per_m2": 3.3, "asymmetry": 0.12, "isotope": "2H", "quadrupole_coupling_size_MHz": 0.228, "highest_NQR_line_MHz": 0.178}, "H2": {"Vzz_1e21_V_per_m2": 3.51, "asymmetry": 0.13, "isotope": "2H", "quadrupole_coupling_size_MHz": 0.242, "highest_NQR_line_MHz": 0.19}, "H3": {"Vzz_1e21_V_per_m2": 3.27, "asymmetry": 0.12, "isotope": "2H", "quadrupole_coupling_size_MHz": 0.226, "highest_NQR_line_MHz": 0.176}, "H4": {"Vzz_1e21_V_per_m2": 3.67, "asymmetry": 0.1, "isotope": "2H", "quadrupole_coupling_size_MHz": 0.253, "highest_NQR_line_MHz": 0.196}, "H5": {"Vzz_1e21_V_per_m2": 2.91, "asymmetry": 0.07, "isotope": "2H", "quadrupole_coupling_size_MHz": 0.201, "highest_NQR_line_MHz": 0.154}, "H6": {"Vzz_1e21_V_per_m2": 3.46, "asymmetry": 0.12, "isotope": "2H", "quadrupole_coupling_size_MHz": 0.239, "highest_NQR_line_MHz": 0.186}, "H7": {"Vzz_1e21_V_per_m2": 2.87, "asymmetry": 0.06, "isotope": "2H", "quadrupole_coupling_size_MHz": 0.198, "highest_NQR_line_MHz": 0.152}, "H8": {"Vzz_1e21_V_per_m2": 3.47, "asymmetry": 0.12, "isotope": "2H", "quadrupole_coupling_size_MHz": 0.24, "highest_NQR_line_MHz": 0.187}, "H9": {"Vzz_1e21_V_per_m2": 2.64, "asymmetry": 0.08, "isotope": "2H", "quadrupole_coupling_size_MHz": 0.182, "highest_NQR_line_MHz": 0.14}, "H10": {"Vzz_1e21_V_per_m2": 3.56, "asymmetry": 0.12, "isotope": "2H", "quadrupole_coupling_size_MHz": 0.246, "highest_NQR_line_MHz": 0.192}, "H11": {"Vzz_1e21_V_per_m2": 2.81, "asymmetry": 0.05, "isotope": "2H", "quadrupole_coupling_size_MHz": 0.195, "highest_NQR_line_MHz": 0.148}, "H12": {"Vzz_1e21_V_per_m2": 3.57, "asymmetry": 0.12, "isotope": "2H", "quadrupole_coupling_size_MHz": 0.246, "highest_NQR_line_MHz": 0.192}, "H13": {"Vzz_1e21_V_per_m2": 2.84, "asymmetry": 0.05, "isotope": "2H", "quadrupole_coupling_size_MHz": 0.196, "highest_NQR_line_MHz": 0.15}, "Cd": {"Vzz_1e21_V_per_m2": -3.31, "asymmetry": 0.29}, "C1": {"Vzz_1e21_V_per_m2": 3.86, "asymmetry": 0.24}, "C2": {"Vzz_1e21_V_per_m2": 3.07, "asymmetry": 0.19}, "C3": {"Vzz_1e21_V_per_m2": 3.0, "asymmetry": 0.2}, "C4": {"Vzz_1e21_V_per_m2": 2.3, "asymmetry": 0.35}, "C5": {"Vzz_1e21_V_per_m2": 3.32, "asymmetry": 0.22}, "C6": {"Vzz_1e21_V_per_m2": 3.41, "asymmetry": 0.02}, "C7": {"Vzz_1e21_V_per_m2": -2.08, "asymmetry": 0.32}, "O1": {"Vzz_1e21_V_per_m2": -13.8, "asymmetry": 0.74, "isotope": "17O", "quadrupole_coupling_size_MHz": 8.53, "highest_NQR_line_MHz": 2.35}, "O2": {"Vzz_1e21_V_per_m2": -12.8, "asymmetry": 0.8, "isotope": "17O", "quadrupole_coupling_size_MHz": 7.9, "highest_NQR_line_MHz": 2.16}, "O3": {"Vzz_1e21_V_per_m2": -12.4, "asymmetry": 0.86, "isotope": "17O", "quadrupole_coupling_size_MHz": 7.67, "highest_NQR_line_MHz": 2.08}, "O4": {"Vzz_1e21_V_per_m2": -13.4, "asymmetry": 0.77, "isotope": "17O", "quadrupole_coupling_size_MHz": 8.29, "highest_NQR_line_MHz": 2.28}, "O5": {"Vzz_1e21_V_per_m2": 12.2, "asymmetry": 0.06, "isotope": "17O", "quadrupole_coupling_size_MHz": 7.58, "highest_NQR_line_MHz": 2.27}, "O6": {"Vzz_1e21_V_per_m2": 12.5, "asymmetry": 0.12, "isotope": "17O", "quadrupole_coupling_size_MHz": 7.76, "highest_NQR_line_MHz": 2.32}, "O7": {"Vzz_1e21_V_per_m2": 12.1, "asymmetry": 0.19, "isotope": "17O", "quadrupole_coupling_size_MHz": 7.49, "highest_NQR_line_MHz": 2.23}, "S": {"Vzz_1e21_V_per_m2": -1.43, "asymmetry": 0.4, "isotope": "33S", "quadrupole_coupling_size_MHz": 2.39, "highest_NQR_line_MHz": 1.23}}}, "structure": {"cell": {"a": 7.694, "b": 7.775, "c": 9.776, "alpha": 91.09, "beta": 101.61, "gamma": 105.75}, "sites": [["N", "2i", 0.072, 0.0484, 0.4708], ["H", "2i", 0.009, 0.1272, 0.2862], ["H", "2i", 0.0593, 0.7358, 0.82], ["H", "2i", 0.0399, 0.6852, 0.14], ["H", "2i", 0.1698, 0.5402, 0.9797], ["H", "2i", 0.1328, 0.6008, 0.5843], ["H", "2i", 0.2073, 0.4986, 0.8377], ["H", "2i", 0.174, 0.5253, 0.3465], ["H", "2i", 0.2356, 0.82, 0.1386], ["H", "2i", 0.2294, 0.0779, 0.6711], ["H", "2i", 0.3241, 0.2825, 0.0857], ["H", "2i", 0.3084, 0.0644, 0.313], ["H", "2i", 0.3779, 0.1614, 0.9798], ["H", "2i", 0.3947, 0.8066, 0.7545], ["Cd", "1a", 0, 0, 0], ["C", "2i", 0.2255, 0.1038, 0.5616], ["C", "2i", 0.2642, 0.6576, 0.5552], ["C", "2i", 0.2857, 0.6152, 0.4221], ["C", "2i", 0.397, 0.1945, 0.5204], ["C", "2i", 0.4212, 0.1568, 0.3861], ["C", "2i", 0.4107, 0.7715, 0.6509], ["C", "2i", 0.4531, 0.69, 0.3842], ["O", "2i", 0.0516, 0.8586, 0.8099], ["O", "2i", 0.1088, 0.8127, 0.1458], ["O", "2i", 0.1144, 0.5316, 0.8799], ["O", "2i", 0.3042, 0.1586, 0.0507], ["O", "2i", 0.3099, 0.4942, 0.1486], ["O", "2i", 0.3523, 0.3961, 0.7809], ["O", "2i", 0.4663, 0.8084, 0.1396], ["S", "2i", 0.4721, 0.6436, 0.2106]], "relaxed_in": "r²SCAN+rVV10", "starting_structure": "a measured one from the Crystallography Open Database"}, "ground_state": {"method": "r²SCAN+rVV10", "program": "dft", "energy_above_hull_meV_per_atom": 177, "magnetic_order": "none"}, "notes_on_the_results": {"notes": ["By Löwdin's projections, N's p orbital along the axis of Vzz holds 1.52 electrons, and the two across it 1.11 each on average. These counts move charge from anions to cations, so they compare only between sites with like neighbours, and to about 0.03 electron. In our tests such counts followed large changes of a gradient, but not always those of about 10%.", "Where the asymmetry is near 1, Vzz's sign and axis say little.", "The remaining notes are on the crystal's structure and ground state.", "Its volume ends 7% smaller than in the measured structure from which it began. The calculation leaves out thermal and zero-point expansion."]}, "run_times": {"this_property": ["r²SCAN+rVV10 single point with electric field gradients (59 atoms, 75 k-points): 17 s on 16 vCPUs (AMD EPYC).", "r²SCAN+rVV10 single point (59 atoms, 75 k-points): 65 s on 16 vCPUs (AMD EPYC).", "Together these used 22 vCPU-minutes."]}}